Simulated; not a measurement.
{"material": "amorphous Ca₀.₆Hf₀.₄O₁.₄ on InAs", "family": "amorphous insulators on silicon, germanium and other cubic channels", "design": {"channel": "InAs", "host": "Ca", "guest": "Hf", "share": 0.4, "nitrogen": 0}, "what": "one periodic stack of amorphous Ca₀.₆Hf₀.₄O₁.₄ and InAs(001), with two interfaces", "formula": "Ca39Hf26In48As40O103", "method": "A stack is periodic, with two abrupt interfaces on InAs(001), and has no native oxide, interlayer, hydrogen or fixed charge. Both of the channel's faces end in In. The insulator has just enough extra anions to take the electrons of the faces' cut bonds. The insulator was melted and quenched between the faces by the learned potential PET-MAD, with every mass set to 25 u, under restraints that keep the channel whole, its back bonds free of anions, the anions apart and the film unpolarised. Then r²SCAN relaxed it for up to about eight steps at one k-point, with the channel's inner planes held, and lined up the two sides by the potentials at their atoms. The insulator's edges are medians over 6 cells of the glass alone, which PET-MAD quenched and r²SCAN relaxed. They are from PBE0 with 1/ε∞ of exact exchange, in one snapshot of PET-MAD's zero-point and 300 K vibrations. The channel's edges are HSE06's at r²SCAN's lattice, with the valence edge raised as spin–orbit coupling raises r²SCAN's. The code is our DFT code, but for the channel's lattice and spin–orbit shift and the glass's ε∞, which are VASP's.", "check_against_measurements": {"summary": "This method failed its check, against internal photoemission from one group on 12 channels and photoemission from seven groups on silicon. Between channels, a change in the insulator's conduction edge over the channel's valence edge was 0.68 eV off (root mean square), where 0.5 was allowed and predicting no change gives 0.70. A change of insulator was 0.69 eV off for electrons, against 0.64, and 0.87 for holes, against 0.92. Without silica, both were about twice as far off as predicting no change. Against internal photoemission, the conduction edges of insulators other than silica lay 0.5 eV too low on silicon, on average, and 0.5 eV too high on germanium. Barriers for holes were 0.7 eV too high on average, and Al₂O₃'s and HfO₂'s on silicon 0.9 to 2.3 eV too high. Nine of the alloy channels weren't compared, SiGe among them. The channel's gap, which the barrier for electrons subtracts, is unchecked, as are the density, the permittivity and the bonds.", "properties": {}}, "caveats": ["The potential feels no long-range field, and it sets where the ions near the interface end up, and so the interface's dipole. Melting eight pairs again in r²SCAN moved their mean barriers by up to 0.7 eV, and the standard errors leave that out.", "A stack has a gap if r²SCAN gives it over 0.3 eV at its one k-point. The others are averaged in, and the mean is unsound if they are the majority.", "By our own rule, a cell is partly crystallised if its cations' strongest Bragg peak is over half a perfect crystal's. Glassy ones have 0.15 to 0.4 of it, and some lie between.", "The hybrid's gaps of these glasses can miss those of real films by about 2 eV either way. Silica's is 9.9 eV against a measured 8.9 (Afanas'ev and Stesmans, 2000)."], "this_stack": {"electron_barrier_ev": 2.921, "hole_barrier_ev": 2.799, "r2scan_gap_at_one_k_point_ev": 1.191}, "mean_of_all_stacks": {"electron_barrier_ev": 3.398, "hole_barrier_ev": 2.322, "percent_with_a_gap": 100.0}, "partly_crystallised": false, "strongest_bragg_peak_of_the_cations": 0.23, "mean_atom_of_the_channel_faces": {"bonds_to_insulator_anions": 2.312, "bonds_to_insulator_cations": 0.312, "bonds_along_the_face": 0.0, "share_with_under_four_bonds": 0.0}, "largest_force_left_ev_angstrom": 0.171, "quench_ps": 13.8, "structure_from_learned_potential": {"lattice_angstrom": [[12.219, 0.0, 0.0], [0.0, 12.219, 0.0], [0.0, 0.0, 34.035]], "sites_fractional": [["In", 0.023, 0.0247, 0.4379], ["In", 0.295, 0.2928, 0.4626], ["In", 0.0107, 0.5311, 0.4483], ["In", 0.2382, 0.729, 0.4754], ["In", 0.5096, 0.0386, 0.4489], ["In", 0.7475, 0.2489, 0.4546], ["In", 0.5043, 0.503, 0.4345], ["In", 0.7864, 0.8089, 0.4505], ["As", 0.134, 0.3827, 0.4111], ["As", 0.3703, 0.1491, 0.4064], ["As", 0.144, 0.868, 0.408], ["As", 0.3553, 0.6377, 0.4084], ["As", 0.6454, 0.3766, 0.4009], ["As", 0.8739, 0.1408, 0.4023], ["As", 0.6262, 0.8906, 0.4079], ["As", 0.8787, 0.6502, 0.4047], ["In", 0.0092, 0.2623, 0.3604], ["In", 0.2532, 0.0033, 0.3611], ["In", 0.013, 0.7628, 0.3588], ["In", 0.2486, 0.5036, 0.3604], ["In", 0.5055, 0.2557, 0.3587], ["In", 0.7544, 0.0058, 0.3589], ["In", 0.4967, 0.7515, 0.3622], ["In", 0.7625, 0.5126, 0.3583], ["As", 0.125, 0.125, 0.3141], ["As", 0.375, 0.375, 0.3141], ["As", 0.125, 0.625, 0.3141], ["As", 0.375, 0.875, 0.3141], ["As", 0.625, 0.125, 0.3141], ["As", 0.875, 0.375, 0.3141], ["As", 0.625, 0.625, 0.3141], ["As", 0.875, 0.875, 0.3141], ["In", 0.0, 0.0, 0.2693], ["In", 0.25, 0.25, 0.2693], ["In", 0.0, 0.5, 0.2693], ["In", 0.25, 0.75, 0.2693], ["In", 0.5, 0.0, 0.2693], ["In", 0.75, 0.25, 0.2693], ["In", 0.5, 0.5, 0.2693], ["In", 0.75, 0.75, 0.2693], ["As", 0.125, 0.375, 0.2244], ["As", 0.375, 0.125, 0.2244], ["As", 0.125, 0.875, 0.2244], ["As", 0.375, 0.625, 0.2244], ["As", 0.625, 0.375, 0.2244], ["As", 0.875, 0.125, 0.2244], ["As", 0.625, 0.875, 0.2244], ["As", 0.875, 0.625, 0.2244], ["In", 0.0, 0.25, 0.1795], ["In", 0.25, 0.0, 0.1795], ["In", 0.0, 0.75, 0.1795], ["In", 0.25, 0.5, 0.1795], ["In", 0.5, 0.25, 0.1795], ["In", 0.75, 0.0, 0.1795], ["In", 0.5, 0.75, 0.1795], ["In", 0.75, 0.5, 0.1795], ["As", 0.125, 0.125, 0.1346], ["As", 0.375, 0.375, 0.1346], ["As", 0.125, 0.625, 0.1346], ["As", 0.375, 0.875, 0.1346], ["As", 0.625, 0.125, 0.1346], ["As", 0.875, 0.375, 0.1346], ["As", 0.625, 0.625, 0.1346], ["As", 0.875, 0.875, 0.1346], ["In", 0.0027, 0.9973, 0.0886], ["In", 0.2537, 0.2477, 0.0903], ["In", 0.0016, 0.4978, 0.09], ["In", 0.2585, 0.7434, 0.0911], ["In", 0.5138, 0.9866, 0.0899], ["In", 0.7567, 0.2454, 0.0881], ["In", 0.505, 0.4946, 0.09], ["In", 0.7557, 0.7465, 0.0888], ["As", 0.1278, 0.3726, 0.0457], ["As", 0.3892, 0.1196, 0.0489], ["As", 0.1325, 0.8643, 0.0471], ["As", 0.3871, 0.6234, 0.0458], ["As", 0.6352, 0.377, 0.0417], ["As", 0.8831, 0.1235, 0.0412], ["As", 0.6407, 0.8705, 0.0397], ["As", 0.8906, 0.6303, 0.0427], ["In", 0.0264, 0.2356, 0.9969], ["In", 0.2587, 0.9979, 0.0078], ["In", 0.0268, 0.7453, 0.9931], ["In", 0.2369, 0.5177, 0.0052], ["In", 0.524, 0.2241, 0.0041], ["In", 0.76, 0.0057, 0.9921], ["In", 0.5242, 0.7315, 0.9977], ["In", 0.7548, 0.5173, 0.9994], ["O", 0.7219, 0.5762, 0.8702], ["O", 0.0314, 0.9885, 0.8865], ["Ca", 0.0197, 0.5271, 0.9271], ["Ca", 0.1212, 0.5002, 0.5447], ["O", 0.4423, 0.3843, 0.4759], ["O", 0.1234, 0.04, 0.7134], ["O", 0.8061, 0.5037, 0.9387], ["O", 0.981, 0.3775, 0.5638], ["O", 0.9451, 0.4127, 0.8783], ["O", 0.9078, 0.709, 0.9448], ["Ca", 0.916, 0.4885, 0.6178], ["O", 0.3012, 0.4574, 0.7857], ["Ca", 0.628, 0.1877, 0.9209], ["Hf", 0.2434, 0.1138, 0.6173], ["Ca", 0.4973, 0.788, 0.5042], ["O", 0.5899, 0.0202, 0.8915], ["Ca", 0.6411, 0.4264, 0.6958], ["Ca", 0.7074, 0.578, 0.5048], ["O", 0.8999, 0.9315, 0.4698], ["O", 0.4782, 0.3828, 0.5566], ["O", 0.9428, 0.1587, 0.7096], ["O", 0.4753, 0.65, 0.8072], ["Hf", 0.9768, 0.0042, 0.684], ["Hf", 0.7528, 0.6645, 0.9197], ["O", 0.1596, 0.2297, 0.7627], ["O", 0.215, 0.6933, 0.6666], ["O", 0.5751, 0.6314, 0.5552], ["O", 0.4711, 0.2786, 0.9498], ["Hf", 0.51, 0.3313, 0.8525], ["O", 0.7986, 0.9303, 0.9376], ["Hf", 0.1095, 0.6689, 0.8389], ["Ca", 0.7524, 0.1589, 0.838], ["O", 0.8167, 0.5151, 0.6929], ["O", 0.4922, 0.8655, 0.568], ["O", 0.8229, 0.9764, 0.7124], ["O", 0.6219, 0.8031, 0.6953], ["Ca", 0.6936, 0.5333, 0.8017], ["Ca", 0.0677, 0.2232, 0.5244], ["O", 0.275, 0.9883, 0.9457], ["O", 0.8073, 0.2507, 0.8994], ["O", 0.3322, 0.977, 0.6269], ["O", 0.377, 0.1805, 0.7808], ["O", 0.3912, 0.71, 0.6172], ["Hf", 0.9446, 0.8614, 0.9115], ["Ca", 0.2256, 0.892, 0.6754], ["O", 0.2902, 0.4791, 0.5758], ["O", 0.6211, 0.7714, 0.9084], ["Ca", 0.2554, 0.0189, 0.5027], ["O", 0.1136, 0.8348, 0.6128], ["Hf", 0.844, 0.3813, 0.5305], ["O", 0.0347, 0.8489, 0.6879], ["O", 0.4553, 0.3656, 0.7329], ["O", 0.1783, 0.2467, 0.5843], ["O", 0.6115, 0.1577, 0.4781], ["O", 0.0339, 0.6338, 0.7067], ["O", 0.3421, 0.7004, 0.5229], ["Hf", 0.6672, 0.2259, 0.6205], ["O", 0.2514, 0.7164, 0.8191], ["O", 0.942, 0.4228, 0.754], ["Hf", 0.0531, 0.715, 0.6483], ["Ca", 0.6069, 0.4754, 0.5935], ["O", 0.3808, 0.2054, 0.6035], ["Hf", 0.9937, 0.0319, 0.828], ["Ca", 0.7202, 0.9359, 0.6561], ["Hf", 0.9829, 0.2554, 0.9045], ["O", 0.813, 0.2938, 0.6308], ["O", 0.4447, 0.6046, 0.89], ["Ca", 0.3808, 0.3245, 0.6631], ["O", 0.2323, 0.3592, 0.7085], ["O", 0.6656, 0.0602, 0.7742], ["O", 0.9018, 0.969, 0.6329], ["O", 0.165, 0.5642, 0.8782], ["Ca", 0.2897, 0.305, 0.9336], ["O", 0.107, 0.5843, 0.6106], ["Ca", 0.4815, 0.6745, 0.6851], ["Ca", 0.3266, 0.5242, 0.8479], ["O", 0.796, 0.7385, 0.5061], ["Hf", 0.3177, 0.3119, 0.5606], ["Hf", 0.1211, 0.0484, 0.9344], ["O", 0.1363, 0.6261, 0.9716], ["O", 0.015, 0.6484, 0.7922], ["O", 0.1532, 0.123, 0.9889], ["Ca", 0.2092, 0.5473, 0.7102], ["Hf", 0.2782, 0.5915, 0.6213], ["Hf", 0.0275, 0.9738, 0.59], ["Hf", 0.7082, 0.9103, 0.8834], ["O", 0.7808, 0.4943, 0.569], ["O", 0.8619, 0.2309, 0.5028], ["O", 0.0814, 0.0819, 0.6395], ["Ca", 0.9419, 0.3276, 0.8077], ["O", 0.8192, 0.7769, 0.8815], ["Hf", 0.5487, 0.7355, 0.597], ["O", 0.8957, 0.4809, 0.4911], ["Ca", 0.4891, 0.0392, 0.5938], ["Hf", 0.1234, 0.218, 0.7017], ["O", 0.6249, 0.0813, 0.6387], ["O", 0.7648, 0.3712, 0.8271], ["Hf", 0.523, 0.7274, 0.86], ["Ca", 0.5572, 0.2157, 0.7635], ["O", 0.9337, 0.8885, 0.5534], ["Ca", 0.2426, 0.0414, 0.7629], ["Ca", 0.0671, 0.8031, 0.7503], ["Ca", 0.2908, 0.6603, 0.9296], ["O", 0.0481, 0.8902, 0.956], ["O", 0.385, 0.2058, 0.5187], ["O", 0.6236, 0.2059, 0.5647], ["O", 0.5725, 0.3387, 0.6437], ["Ca", 0.8788, 0.3306, 0.6966], ["O", 0.2456, 0.8513, 0.7451], ["O", 0.0297, 0.7667, 0.872], ["O", 0.9747, 0.1372, 0.9456], ["O", 0.0475, 0.3521, 0.9485], ["O", 0.6435, 0.8394, 0.8322], ["O", 0.7203, 0.2521, 0.7273], ["O", 0.4619, 0.8881, 0.7754], ["O", 0.5303, 0.4323, 0.8088], ["Ca", 0.6409, 0.8671, 0.7552], ["O", 0.1745, 0.8553, 0.5097], ["O", 0.61, 0.3744, 0.8954], ["O", 0.3657, 0.6438, 0.7382], ["O", 0.9665, 0.1108, 0.5642], ["O", 0.6387, 0.6197, 0.9683], ["O", 0.4079, 0.7763, 0.959], ["O", 0.4263, 0.8492, 0.8636], ["O", 0.5662, 0.1912, 0.8361], ["O", 0.0992, 0.625, 0.49], ["Ca", 0.865, 0.769, 0.8172], ["O", 0.164, 0.1871, 0.9055], ["Ca", 0.2023, 0.201, 0.8408], ["Ca", 0.2836, 0.8452, 0.5729], ["O", 0.3238, 0.4828, 0.9541], ["Ca", 0.5042, 0.4796, 0.939], ["O", 0.1852, 0.0195, 0.5692], ["O", 0.9708, 0.9017, 0.7942], ["Ca", 0.438, 0.9241, 0.9242], ["O", 0.0404, 0.323, 0.6679], ["Hf", 0.3541, 0.7699, 0.7769], ["Hf", 0.5453, 0.2771, 0.5167], ["O", 0.5505, 0.6148, 0.4767], ["O", 0.3435, 0.5074, 0.6625], ["O", 0.2116, 0.3513, 0.5134], ["O", 0.887, 0.1407, 0.7929], ["O", 0.4223, 0.9472, 0.4876], ["O", 0.9015, 0.6733, 0.6293], ["O", 0.3543, 0.3385, 0.8681], ["Hf", 0.7794, 0.4133, 0.8837], ["Ca", 0.9932, 0.2381, 0.6118], ["O", 0.7994, 0.6558, 0.7694], ["O", 0.6809, 0.373, 0.5051], ["O", 0.8276, 0.994, 0.8561], ["O", 0.5932, 0.6034, 0.6403], ["Ca", 0.74, 0.6802, 0.6668], ["Ca", 0.827, 0.7518, 0.5734], ["Hf", 0.457, 0.5204, 0.7641], ["Ca", 0.8501, 0.0435, 0.5218], ["Hf", 0.8012, 0.1143, 0.7439], ["Ca", 0.5148, 0.9954, 0.8257], ["O", 0.0153, 0.2052, 0.8494], ["O", 0.5882, 0.5578, 0.7356], ["O", 0.2619, 0.1764, 0.6732], ["O", 0.6362, 0.115, 0.979], ["Ca", 0.4267, 0.5396, 0.5225], ["O", 0.6925, 0.8004, 0.612], ["Hf", 0.3021, 0.3151, 0.7579], ["O", 0.1526, 0.042, 0.8182], ["Ca", 0.0027, 0.8007, 0.5018], ["Hf", 0.9125, 0.5709, 0.7387], ["O", 0.1189, 0.1142, 0.4761]]}, "structure_after_r2scan": {"lattice_angstrom": [[12.219, 0.0, 0.0], [0.0, 12.219, 0.0], [0.0, 0.0, 34.035]], "sites_fractional": [["In", 0.013, 0.0168, 0.4378], ["In", 0.2828, 0.284, 0.4622], ["In", 0.9972, 0.5225, 0.4477], ["In", 0.2226, 0.7225, 0.4733], ["In", 0.4967, 0.0316, 0.448], ["In", 0.7336, 0.2438, 0.4537], ["In", 0.4939, 0.4975, 0.4338], ["In", 0.7754, 0.8008, 0.4496], ["As", 0.1263, 0.3781, 0.4109], ["As", 0.3624, 0.1465, 0.405], ["As", 0.1391, 0.8652, 0.4074], ["As", 0.3484, 0.6341, 0.4067], ["As", 0.6385, 0.3747, 0.4003], ["As", 0.8675, 0.138, 0.4023], ["As", 0.6191, 0.8878, 0.4069], ["As", 0.8724, 0.6468, 0.4037], ["In", 0.005, 0.2577, 0.3606], ["In", 0.2501, 0.0001, 0.3611], ["In", 0.0095, 0.7591, 0.359], ["In", 0.2431, 0.498, 0.3603], ["In", 0.5015, 0.2518, 0.3589], ["In", 0.7512, 0.0023, 0.3592], ["In", 0.4933, 0.7479, 0.3625], ["In", 0.7585, 0.5087, 0.3584], ["As", 0.125, 0.125, 0.3141], ["As", 0.375, 0.375, 0.3141], ["As", 0.125, 0.625, 0.3141], ["As", 0.375, 0.875, 0.3141], ["As", 0.625, 0.125, 0.3141], ["As", 0.875, 0.375, 0.3141], ["As", 0.625, 0.625, 0.3141], ["As", 0.875, 0.875, 0.3141], ["In", 0.0, 0.0, 0.2693], ["In", 0.25, 0.25, 0.2693], ["In", 0.0, 0.5, 0.2693], ["In", 0.25, 0.75, 0.2693], ["In", 0.5, 0.0, 0.2693], ["In", 0.75, 0.25, 0.2693], ["In", 0.5, 0.5, 0.2693], ["In", 0.75, 0.75, 0.2693], ["As", 0.125, 0.375, 0.2244], ["As", 0.375, 0.125, 0.2244], ["As", 0.125, 0.875, 0.2244], ["As", 0.375, 0.625, 0.2244], ["As", 0.625, 0.375, 0.2244], ["As", 0.875, 0.125, 0.2244], ["As", 0.625, 0.875, 0.2244], ["As", 0.875, 0.625, 0.2244], ["In", 0.0, 0.25, 0.1795], ["In", 0.25, 0.0, 0.1795], ["In", 0.0, 0.75, 0.1795], ["In", 0.25, 0.5, 0.1795], ["In", 0.5, 0.25, 0.1795], ["In", 0.75, 0.0, 0.1795], ["In", 0.5, 0.75, 0.1795], ["In", 0.75, 0.5, 0.1795], ["As", 0.125, 0.125, 0.1346], ["As", 0.375, 0.375, 0.1346], ["As", 0.125, 0.625, 0.1346], ["As", 0.375, 0.875, 0.1346], ["As", 0.625, 0.125, 0.1346], ["As", 0.875, 0.375, 0.1346], ["As", 0.625, 0.625, 0.1346], ["As", 0.875, 0.875, 0.1346], ["In", 0.0031, 0.9951, 0.0885], ["In", 0.2513, 0.2492, 0.0904], ["In", 0.9999, 0.4984, 0.0899], ["In", 0.2562, 0.7454, 0.0903], ["In", 0.5133, 0.9854, 0.0894], ["In", 0.7564, 0.2434, 0.0883], ["In", 0.5041, 0.4941, 0.0899], ["In", 0.7535, 0.7465, 0.0881], ["As", 0.1186, 0.3655, 0.0455], ["As", 0.3811, 0.1139, 0.0494], ["As", 0.1242, 0.8584, 0.0452], ["As", 0.3786, 0.6161, 0.0455], ["As", 0.6283, 0.3688, 0.0418], ["As", 0.8765, 0.1155, 0.0412], ["As", 0.633, 0.8644, 0.038], ["As", 0.8817, 0.6236, 0.0417], ["In", 0.0165, 0.2257, 0.9963], ["In", 0.2485, 0.9962, 0.0072], ["In", 0.0139, 0.7343, 0.9915], ["In", 0.2265, 0.5094, 0.005], ["In", 0.5144, 0.2164, 0.0037], ["In", 0.7526, 0.9995, 0.9906], ["In", 0.5145, 0.7202, 0.9969], ["In", 0.7446, 0.5068, 0.9988], ["O", 0.7126, 0.5586, 0.8693], ["O", 0.0163, 0.9729, 0.8854], ["Ca", 0.0064, 0.511, 0.9269], ["Ca", 0.104, 0.4891, 0.5438], ["O", 0.4292, 0.3784, 0.4739], ["O", 0.1068, 0.0284, 0.7114], ["O", 0.7939, 0.4871, 0.9381], ["O", 0.9637, 0.3666, 0.5623], ["O", 0.9315, 0.3933, 0.8777], ["O", 0.894, 0.6939, 0.9429], ["Ca", 0.8963, 0.4774, 0.6171], ["O", 0.2825, 0.4426, 0.7864], ["Ca", 0.6101, 0.1733, 0.9201], ["Hf", 0.2242, 0.1023, 0.6165], ["Ca", 0.4813, 0.7791, 0.5041], ["O", 0.5709, 0.0047, 0.8912], ["Ca", 0.621, 0.4042, 0.6982], ["Ca", 0.6908, 0.57, 0.5053], ["O", 0.8898, 0.9225, 0.4685], ["O", 0.4605, 0.374, 0.5551], ["O", 0.9243, 0.1462, 0.7095], ["O", 0.4554, 0.6368, 0.8068], ["Hf", 0.9583, 0.9923, 0.6833], ["Hf", 0.7386, 0.6477, 0.9188], ["O", 0.1404, 0.2156, 0.7632], ["O", 0.1929, 0.6783, 0.666], ["O", 0.5562, 0.622, 0.5545], ["O", 0.4543, 0.2652, 0.9496], ["Hf", 0.4922, 0.3173, 0.8532], ["O", 0.7817, 0.9172, 0.9365], ["Hf", 0.0887, 0.654, 0.8375], ["Ca", 0.7366, 0.143, 0.8381], ["O", 0.7951, 0.4999, 0.6928], ["O", 0.47, 0.8543, 0.5676], ["O", 0.8039, 0.9641, 0.7111], ["O", 0.5996, 0.7901, 0.695], ["Ca", 0.6778, 0.5151, 0.803], ["Ca", 0.0514, 0.214, 0.5232], ["O", 0.2595, 0.9746, 0.9454], ["O", 0.7915, 0.2329, 0.8992], ["O", 0.3125, 0.9654, 0.6274], ["O", 0.3564, 0.1645, 0.7819], ["O", 0.3665, 0.696, 0.6145], ["Hf", 0.9263, 0.8479, 0.9098], ["Ca", 0.2066, 0.8765, 0.6745], ["O", 0.2712, 0.4665, 0.5754], ["O", 0.6041, 0.7542, 0.9075], ["Ca", 0.2427, 0.0101, 0.5027], ["O", 0.0937, 0.8213, 0.6116], ["Hf", 0.827, 0.3721, 0.5293], ["O", 0.0162, 0.8366, 0.6868], ["O", 0.4362, 0.3486, 0.7334], ["O", 0.1606, 0.2345, 0.5826], ["O", 0.5981, 0.1508, 0.4765], ["O", 0.0106, 0.62, 0.7052], ["O", 0.3254, 0.691, 0.5202], ["Hf", 0.6512, 0.2154, 0.6194], ["O", 0.2287, 0.7047, 0.8179], ["O", 0.9237, 0.4065, 0.7529], ["Hf", 0.0315, 0.7022, 0.6476], ["Ca", 0.5874, 0.4637, 0.5936], ["O", 0.3633, 0.1913, 0.6017], ["Hf", 0.9742, 0.0135, 0.8267], ["Ca", 0.7009, 0.9226, 0.6559], ["Hf", 0.9687, 0.2378, 0.9036], ["O", 0.7965, 0.2817, 0.6299], ["O", 0.4268, 0.5882, 0.8892], ["Ca", 0.3627, 0.3128, 0.6637], ["O", 0.2132, 0.3466, 0.7095], ["O", 0.6455, 0.0462, 0.7732], ["O", 0.8832, 0.9557, 0.6321], ["O", 0.1438, 0.5516, 0.8775], ["Ca", 0.268, 0.2872, 0.9351], ["O", 0.0851, 0.5719, 0.6092], ["Ca", 0.461, 0.6575, 0.6856], ["Ca", 0.3046, 0.5054, 0.8492], ["O", 0.7806, 0.7303, 0.5051], ["Hf", 0.3008, 0.3009, 0.5598], ["Hf", 0.1044, 0.0326, 0.9338], ["O", 0.1237, 0.6147, 0.9707], ["O", 0.9965, 0.6299, 0.7902], ["O", 0.1492, 0.1224, 0.9853], ["Ca", 0.1885, 0.5338, 0.7104], ["Hf", 0.2559, 0.5775, 0.6212], ["Hf", 0.0092, 0.9626, 0.5894], ["Hf", 0.6887, 0.8939, 0.883], ["O", 0.7617, 0.4825, 0.5679], ["O", 0.8457, 0.222, 0.5017], ["O", 0.0617, 0.0698, 0.638], ["Ca", 0.9266, 0.3104, 0.8066], ["O", 0.7998, 0.7624, 0.881], ["Hf", 0.5272, 0.7232, 0.5969], ["O", 0.8803, 0.4713, 0.4897], ["Ca", 0.4683, 0.0237, 0.5957], ["Hf", 0.1045, 0.2069, 0.7018], ["O", 0.61, 0.0692, 0.6361], ["O", 0.75, 0.353, 0.827], ["Hf", 0.5025, 0.7139, 0.86], ["Ca", 0.5377, 0.2012, 0.7653], ["O", 0.9148, 0.8791, 0.5525], ["Ca", 0.2256, 0.0244, 0.7613], ["Ca", 0.0473, 0.787, 0.7491], ["Ca", 0.2766, 0.6478, 0.9294], ["O", 0.0302, 0.8775, 0.9547], ["O", 0.3693, 0.1985, 0.5159], ["O", 0.6128, 0.2052, 0.5632], ["O", 0.5553, 0.3264, 0.6431], ["Ca", 0.8605, 0.3172, 0.6958], ["O", 0.2264, 0.8354, 0.7433], ["O", 0.0052, 0.755, 0.8678], ["O", 0.9603, 0.1214, 0.9461], ["O", 0.0371, 0.3363, 0.9471], ["O", 0.6213, 0.8251, 0.8317], ["O", 0.7003, 0.2382, 0.7269], ["O", 0.4393, 0.8756, 0.7755], ["O", 0.5135, 0.4169, 0.8091], ["Ca", 0.6178, 0.8555, 0.7551], ["O", 0.1584, 0.8469, 0.5081], ["O", 0.5948, 0.3607, 0.8953], ["O", 0.3437, 0.6277, 0.7383], ["O", 0.9512, 0.0998, 0.5626], ["O", 0.6264, 0.6054, 0.9675], ["O", 0.3964, 0.7601, 0.9579], ["O", 0.4048, 0.8345, 0.8642], ["O", 0.549, 0.1774, 0.8368], ["O", 0.085, 0.6167, 0.4889], ["Ca", 0.8452, 0.7523, 0.8168], ["O", 0.1447, 0.1698, 0.9032], ["Ca", 0.1844, 0.1797, 0.8389], ["Ca", 0.2632, 0.832, 0.5723], ["O", 0.3068, 0.4687, 0.9532], ["Ca", 0.4874, 0.4647, 0.9394], ["O", 0.1687, 0.0064, 0.5684], ["O", 0.948, 0.8854, 0.7919], ["Ca", 0.4212, 0.9103, 0.9245], ["O", 0.0223, 0.3103, 0.6672], ["Hf", 0.3329, 0.7556, 0.7764], ["Hf", 0.5305, 0.2704, 0.5152], ["O", 0.537, 0.609, 0.4761], ["O", 0.3241, 0.4946, 0.6622], ["O", 0.1969, 0.343, 0.5122], ["O", 0.8675, 0.1231, 0.792], ["O", 0.408, 0.937, 0.485], ["O", 0.8793, 0.6619, 0.6288], ["O", 0.3371, 0.3232, 0.8688], ["Hf", 0.7657, 0.3953, 0.8838], ["Ca", 0.9764, 0.2274, 0.6106], ["O", 0.7788, 0.6371, 0.7693], ["O", 0.6646, 0.3664, 0.5025], ["O", 0.8106, 0.9751, 0.8555], ["O", 0.5701, 0.5952, 0.6385], ["Ca", 0.7175, 0.6649, 0.6674], ["Ca", 0.8068, 0.7452, 0.5736], ["Hf", 0.4373, 0.5074, 0.7651], ["Ca", 0.8346, 0.0346, 0.5203], ["Hf", 0.7815, 0.1002, 0.7432], ["Ca", 0.4929, 0.9822, 0.8262], ["O", 0.9951, 0.1851, 0.8482], ["O", 0.5632, 0.5436, 0.7334], ["O", 0.2419, 0.168, 0.6718], ["O", 0.6294, 0.1102, 0.9787], ["Ca", 0.4091, 0.5309, 0.5215], ["O", 0.6704, 0.7899, 0.6116], ["Hf", 0.2838, 0.3008, 0.7587], ["O", 0.1329, 0.0221, 0.816], ["Ca", 0.9868, 0.7893, 0.5021], ["Hf", 0.8926, 0.555, 0.7386], ["O", 0.1108, 0.1089, 0.4747]]}, "definitions": "The barrier for holes is the channel's valence edge less the insulator's, and that for electrons is the insulator's conduction edge less the channel's. By our own rule, the glass's valence edge passes over one filled level for every 20 anions, which in oxides usually puts it 0.2 to 0.7 eV under the highest, and with nitrogen can put it further. Its conduction edge passes over up to as many empty levels that are spread over fewer than ten atoms.", "run_times": ["r²SCAN and HSE06 on the channel's crystal in our DFT code (8 atoms): 52 s on 16 vCPUs (AMD EPYC).", "melt, quench and vibrations of the glass with PET-MAD, 6 runs (108 atoms): 1,564 to 2,542 s each on 4 vCPUs (AMD EPYC).", "r²SCAN relaxation of the glass in our DFT code, 6 runs (108 atoms): 190 to 633 s each on 16 vCPUs (AMD EPYC, Intel Xeon).", "levels of the glass in our DFT code, once with HSE06 and twice with dielectric-dependent PBE0, 6 runs (108 atoms): 453 to 905 s each on 16 vCPUs (AMD EPYC, Intel Xeon).", "melt and quench of the insulator on the channel with PET-MAD, 10 runs (256 atoms): 740 to 1,369 s each on 16 vCPUs (AMD EPYC, Intel Xeon).", "r²SCAN relaxation of the stack in our DFT code, 10 runs (256 atoms): 409 to 1,221 s each on 16 vCPUs (AMD EPYC, Intel Xeon)."]}